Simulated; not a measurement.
{"series": "Capture at the levels of Ti_B in cubic BN", "what_changes": "the charge", "about": "These values are gathered from the members' own records, and the series may have further members that aren't given here. A pair of members is compared in the methods that have both. The methods disagree on it if two put it in opposite orders, each by more than any stated margin, and it's otherwise too close to tell if one is within that margin. Signs are counted likewise. A percentage is null where the mean size is within the margin. Agreement between methods doesn't show that they're right.", "quantities": [{"quantity": "the level above the valence band, in eV", "methods_and_checks": ["DFT, in supercells of 120 to 224 sites, with the screened hybrid HSE06, r²SCAN with 1/ε∞ of exact exchange (DD-r²SCAN), the middle-range hybrid HISS and plain r²SCAN. Each has its own band edges and its own curves, along the line between the two charges' minima. A small v is a vacancy. HSE06's levels passed their lab check, missing 55 measured ones, mostly in Si, Ge and GaN, by 0.13 eV on average (10% of the gap), while HISS's and r²SCAN's failed it. HSE06's differences within a host missed by 0.14 eV, nearly their own mean size, its only three in oxides were about 0.4 eV too shallow, and no gate oxide or silicon nitride was checked."], "members": [{"member": "(+1/0)", "HSE06": 3.25, "DD-r²SCAN": 3.58, "HISS": 3.42, "r²SCAN": 2.91}, {"member": "(0/-1)", "HSE06": 5.42, "DD-r²SCAN": 5.74, "HISS": 5.8, "r²SCAN": 4.83}], "agreement": {"margin": 0.03, "all methods": {"on_each_member's_sign": {"agree": 2, "disagree": 0}, "on_each_pair's_order": {"disagree": 0}}, "DD-r²SCAN against HSE06": {"on_each_member's_sign": {"agree": 2, "disagree": 0}, "on_each_pair's_order": {"disagree": 0}, "mean_difference": 0.325, "mean_absolute_difference_as_percent_of_the_mean_size": 7.5, "mean_absolute_difference_in_changes_between_members_as_percent_of_their_mean_size": 0.5}, "HISS against HSE06": {"on_each_member's_sign": {"agree": 2, "disagree": 0}, "on_each_pair's_order": {"disagree": 0}, "mean_difference": 0.275, "mean_absolute_difference_as_percent_of_the_mean_size": 6.3, "mean_absolute_difference_in_changes_between_members_as_percent_of_their_mean_size": 9.7}, "r²SCAN against HSE06": {"on_each_member's_sign": {"agree": 2, "disagree": 0}, "on_each_pair's_order": {"disagree": 0}, "mean_difference": -0.465, "mean_absolute_difference_as_percent_of_the_mean_size": 10.7, "mean_absolute_difference_in_changes_between_members_as_percent_of_their_mean_size": 11.5}}}, {"quantity": "the mean of the two charges' relaxation energies, in eV", "methods_and_checks": ["DFT, in supercells of 120 to 224 sites, with the screened hybrid HSE06, r²SCAN with 1/ε∞ of exact exchange (DD-r²SCAN), the middle-range hybrid HISS and plain r²SCAN. Each has its own band edges and its own curves, along the line between the two charges' minima. A small v is a vacancy. These missed their lab check: 20 in HSE06, mostly in GaN, were too large by 0.17 eV on average (53% of their mean), as an offset and not a factor, though changes within a host were good to 28%."], "members": [{"member": "(+1/0)", "HSE06": 0.52, "DD-r²SCAN": 0.55, "HISS": 0.58, "r²SCAN": 0.49}, {"member": "(0/-1)", "HSE06": 0.47, "DD-r²SCAN": 0.5, "HISS": 0.52, "r²SCAN": 0.42}], "agreement": {"margin": 0.03, "all methods": {"on_each_member's_sign": {"agree": 2, "disagree": 0}, "on_each_pair's_order": {"disagree": 0}}, "DD-r²SCAN against HSE06": {"on_each_member's_sign": {"agree": 2, "disagree": 0}, "on_each_pair's_order": {"disagree": 0}, "mean_difference": 0.03, "mean_absolute_difference_as_percent_of_the_mean_size": 6.1, "mean_absolute_difference_in_changes_between_members_as_percent_of_their_mean_size": 0.0}, "HISS against HSE06": {"on_each_member's_sign": {"agree": 2, "disagree": 0}, "on_each_pair's_order": {"disagree": 0}, "mean_difference": 0.055, "mean_absolute_difference_as_percent_of_the_mean_size": 11.1, "mean_absolute_difference_in_changes_between_members_as_percent_of_their_mean_size": 20.0}, "r²SCAN against HSE06": {"on_each_member's_sign": {"agree": 2, "disagree": 0}, "on_each_pair's_order": {"disagree": 0}, "mean_difference": -0.04, "mean_absolute_difference_as_percent_of_the_mean_size": 8.1, "mean_absolute_difference_in_changes_between_members_as_percent_of_their_mean_size": 40.0}}}, {"quantity": "the classical barrier to capturing an electron, in eV, where the level is in the gap and the curves give one under 2.5", "methods_and_checks": ["DFT, in supercells of 120 to 224 sites, with the screened hybrid HSE06, r²SCAN with 1/ε∞ of exact exchange (DD-r²SCAN), the middle-range hybrid HISS and plain r²SCAN. Each has its own band edges and its own curves, along the line between the two charges' minima. A small v is a vacancy. These missed their lab check: half of 16 in HSE06 were 0.12 to 2.3 eV where the measured activation energy is under 0.09, so a high one doesn't show that the real capture is slow."], "members": [{"member": "(+1/0)", "note": "HSE06's and r²SCAN's rest on an extended curve."}, {"member": "(0/-1)", "HSE06": 0.0, "HISS": 0.06, "r²SCAN": 0.04}]}]}